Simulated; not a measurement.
{"formula": "LaZrIr2Zn", "space_group": "I-4m2", "property": "Bader charges", "method": {"name": "r²SCAN, with Bader's analysis of the density", "program": "our DFT code", "known_error": "In our tests on over 100 crystals, our DFT code's and VASP's mean charges of an element differed by 0.01 e in the median, and by about 0.3 e at most, in perchlorates, where our DFT code's match a calculation with all the electrons."}, "notes": ["A Bader charge is not an oxidation state: in a salt it's usually smaller, and in an alloy it also counts how the atoms share the space.", "Our own script averages the atoms' charges, and gives any maximum of the density on a bond between two like atoms of a non-metal or metalloid to those atoms.", "Electrons between the atoms, as in an electride, count as an atom's unless the density has a maximum there.", "The values leave out spin–orbit coupling."], "structure": {"cell": {"a": 4.141, "c": 11.967}, "sites": [["La", "2a", 0, 0, 0], ["Zr", "2c", 0, 0.5, 0.25], ["Ir", "4e", 0, 0, 0.3906], ["Zn", "2d", 0, 0.5, 0.75]], "relaxed_in": "r²SCAN", "starting_structure": "a calculated one from the Alexandria database"}, "values": {"mean_charges_e": {"La": 1.57, "Zr": 1.56, "Ir": -1.6, "Zn": 0.07}, "mean_basin_volumes_Å3": {"La": 21.2, "Zr": 14.4, "Ir": 26.0, "Zn": 15.0}}, "ground_state": {"method": "r²SCAN", "program": "our DFT code", "energy_above_hull_meV_per_atom": 56, "magnetic_order": "none"}, "repeats": [{"of": "Bader's analysis", "report": ["The program critic2 divided VASP's r²SCAN density of our DFT code's structure among the atoms by Bader's method.", "Bader charges, in e, as each element's mean: La +1.56, Zr +1.53, Ir −1.58 and Zn +0.07."]}], "run_times": {"this_property": ["Our DFT code, r²SCAN single point with Bader charges (5 atoms, 864 k-points): 24 s on 4 vCPUs (AMD EPYC)."]}}